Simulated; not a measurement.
{"formula": "LiUPuSe4", "space_group": "Imma", "property": "electric field gradients and quadrupole couplings", "method": {"name": "r²SCAN+rVV10", "program": "dft", "known_error": "These runs use the DFT code's usual PAW data, as the ground state did."}, "notes": ["The gradients are for atoms at rest. Vzz is the tensor's principal value of largest size. A coupling is the size of eQVzz/h, for the isotope's tabulated quadrupole moment Q (Stone, IAEA, INDC(NDS)-0833, 2021). A site's number counts its element's sites in the structure's order.", "Spin–orbit coupling is left out, which can move the gradients at and beside U and Pu. In our tests it moved some heavy elements' by next to nothing, and Bi's in Bi₂Se₃ by over half.", "The gradients are those of the magnetic state, whose order, uneven filling of the orbitals or slight distortion can give a site a gradient or an asymmetry that the structure's symmetry forbids. Where it makes a site's atoms differ, the largest is given. An NQR line leaves out the hyperfine field of that order, which would split it.", "The remaining notes are on the crystal's structure and ground state.", "A partly filled 5f shell has several states in r²SCAN, and a calculation can end in one that is up to 0.1 eV per atom above the lowest, with another gap and another ranking of the magnetic orders.", "The ground state's moments on uranium and plutonium are the spins alone, without the orbital moments that spin–orbit coupling brings. The real moments on uranium and plutonium, and their order, may be quite different, or they may vanish.", "r²SCAN puts the filled 5f levels of uranium and plutonium too high and the empty ones too low, which can close a gap, and then makes its magnetic order unreliable.", "r²SCAN+rVV10 can give a metal moments that are too large, or that the real one lacks, and can choose the wrong order."], "caution": "Some of these results are doubtful; see the notes after them.", "values": {"sites": {"Li": {"Vzz_1e21_V_per_m2": 0.01}, "U": {"Vzz_1e21_V_per_m2": null}, "Pu": {"Vzz_1e21_V_per_m2": null}, "Se1": {"Vzz_1e21_V_per_m2": 1.43, "asymmetry": 0.65}, "Se2": {"Vzz_1e21_V_per_m2": 1.76, "asymmetry": 0.17}}}, "structure": {"cell": {"a": 8.336, "b": 8.302, "c": 11.787}, "sites": [["Li", "4e", 0, 0.25, 0.6205], ["U", "4c", 0.25, 0.25, 0.25], ["Pu", "4a", 0, 0, 0], ["Se", "8h", 0, 0.0149, 0.247], ["Se", "8i", 0.2423, 0.25, 0.0103]], "relaxed_in": "r²SCAN+rVV10", "starting_structure": "a calculated one from the Alexandria database"}, "ground_state": {"method": "r²SCAN+rVV10", "program": "dft", "energy_above_hull_meV_per_atom": 58, "magnetic_order": "ferromagnetic", "kind_of_order_is_decided_in_this_method": false}, "notes_on_the_results": {"notes": ["In 10²¹ V/m², Vzz comes out as +3.43 (asymmetry 0.58) at U and −15.9 (asymmetry 0.72) at Pu. That isn't given as a value, since the f shell may be partly filled, and this calculation can't be relied on for which of its orbitals are filled.", "At Se1 and Se2, a coarser mesh of k-points may change the gradient by up to a quarter, or by 0.04 × 10²¹ V/m² where it is small.", "At Li the asymmetry comes out as 0.76, with Vzz along b, and 7Li's coupling and highest NQR line as 0.011 and 0.006 MHz. Only Vzz is given as a value, and it shows only that the gradient is near zero, since in a metal so small a one may be mostly the k-mesh's noise.", "The remaining notes are on the crystal's structure and ground state.", "The magnetic order is undecided, since the states that were compared may fill their orbitals differently.", "The ground state's bands, in r²SCAN+rVV10, touch or overlap only slightly, and that functional can close a real gap.", "Spin–orbit coupling takes the ground state's density of states at the Fermi level from 0.14 to 0.19 per eV per atom."]}, "run_times": {"this_property": ["r²SCAN+rVV10 single point with electric field gradients (14 atoms, 8×8×8 k-mesh, spin-polarised): 5.4 min on 16 vCPUs (Intel Xeon).", "r²SCAN+rVV10 single point with electric field gradients on a coarser k-mesh as a check (14 atoms, 6×6×6 k-mesh, spin-polarised): 2.8 min on 16 vCPUs (Intel Xeon).", "Together these used 2.2 vCPU-hours."]}}